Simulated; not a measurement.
{"formula": "Ta4Nb3Mo", "space_group": "P4/mmm", "property": "relaxed structure and formation energy", "method": {"name": "r²SCAN", "program": "dft", "known_error": "On alloys and other crystals with few anions or none in our tests, it missed measured formation enthalpies by 0.05 eV per atom and volumes by 1.5% on average. Its competing phases and elements may have used any of our builds. Put on one zero, their energies agreed within 0.13 meV per atom in nine of ten, but about one magnetic run in fifty ended in another state."}, "notes": ["A learned potential took the relaxation's first steps, and DFT finished it. No distortion of lower symmetry was looked for, except any that an order of spins or orbitals brings, so the crystal may be unstable against one.", "The values with spin–orbit coupling rest on a further run, with no atom moved. All the others leave it out.", "The hull is built from a list of measured and predicted phases of these elements, in the same method. Most of those were relaxed by a learned potential and then loosely by DFT, which in a few left the potential's cell as it was.", "In our tests the cohesive energies of 22 transition metals missed by 0.4 eV per atom on average, and a compound carries its elements' errors in proportion.", "The states at the Fermi level are averaged over about 0.1 eV.", "A label such as Ta1 counts that element's sites, in the structure's order.", "The formation energy is relative to bcc Ta, bcc Nb and bcc Mo.", "Our list of phases has no other structure of this formula, so none was compared."], "values": {"formation_energy_eV_per_atom": -0.042, "energy_above_hull_meV_per_atom": 22, "cohesive_energy_eV_per_atom": 7.14, "band_gap_eV": 0.0, "states_at_fermi_level_per_eV_per_atom": 1.2, "unenhanced_sommerfeld_coefficient_mJ_per_K2_per_mol_of_atoms": 2.84, "density_g_per_cm3": 12.89, "volume_Å3_per_atom": 17.68, "magnetic_order": "none", "formation_energy_with_spin_orbit_eV_per_atom": -0.046, "band_gap_with_spin_orbit_eV": 0.0, "states_at_fermi_level_with_spin_orbit_per_eV_per_atom": 1.23, "dimensions_of_bonding": 3, "is_polar": false, "nearest_neighbours_Å": {"Ta–Mo": 2.79, "Ta–Nb": 2.84}, "neighbours": {"Ta1": "8 Nb (4 at 2.84 and 4 at 2.86 Å) and 6 Ta (4 at 3.27, 1 at 3.35 and 1 at 3.36 Å)", "Ta2": "4 Mo at 2.79 Å, 4 Nb at 2.88 Å and 6 Ta (1 at 3.13, 4 at 3.27 and 1 at 3.36 Å)", "Nb1": "8 Ta at 2.86 Å and 6 Nb (4 at 3.27 and 2 at 3.33 Å)", "Nb2": "8 Ta (4 at 2.84 and 4 at 2.88 Å), 5 Nb (4 at 3.27 and 1 at 3.33 Å) and 1 Mo at 3.28 Å", "Mo": "8 Ta at 2.79 Å, 4 Mo at 3.27 Å and 2 Nb at 3.28 Å"}, "lowest_mixture_of_other_formulas": [{"formula": "Ta5Mo2", "space_group": "C2/m", "share_of_atoms": 0.438, "formation_energy_eV_per_atom": -0.141, "structure_is_from": "Alexandria"}, {"formula": "Ta2Nb3", "space_group": "C2/m", "share_of_atoms": 0.386, "formation_energy_eV_per_atom": -0.005, "structure_is_by_analogy": true}, {"formula": "Ta3Nb13", "space_group": "Amm2", "share_of_atoms": 0.176, "formation_energy_eV_per_atom": -0.003, "structure_is_from": "Alexandria"}], "energy_above_that_mixture_meV_per_atom": 22}, "structure": {"cell": {"a": 3.272, "c": 13.209}, "sites": [["Ta", "2g", 0, 0, 0.1267], ["Ta", "2g", 0, 0, 0.3814], ["Nb", "1c", 0.5, 0.5, 0], ["Nb", "2h", 0.5, 0.5, 0.252], ["Mo", "1d", 0.5, 0.5, 0.5]], "relaxed_in": "r²SCAN", "before_relaxation": {"source": "a calculated one from the Alexandria database", "space_group": "P4/mmm", "cell": {"a": 3.28, "c": 13.291}, "sites": [["Ta", "2g", 0, 0, 0.1271], ["Ta", "2g", 0, 0, 0.3811], ["Nb", "1c", 0.5, 0.5, 0], ["Nb", "2h", 0.5, 0.5, 0.2521], ["Mo", "1d", 0.5, 0.5, 0.5]]}}, "notes_on_the_results": {"notes": ["The relaxed crystal is itself among the listed phases, one from Alexandria.", "No lower state came from starting with parallel or opposed spins."]}, "run_times": {"relaxation_and_ground_state": ["The learned potential PET-MAD, first guess at the structure, which DFT may not use (8 atoms): 7 s on 4 vCPUs (AMD EPYC).", "r²SCAN single point, 13 runs (8 atoms): from 8 s (64 k-points, spin-polarised) to 19 s (676 k-points) on 4 vCPUs (AMD EPYC), summing to 3.4 min.", "r²SCAN single point (16 atoms, 128 k-points, spin-polarised, light settings): 12 s on 16 vCPUs (AMD EPYC).", "r²SCAN relaxation (8 atoms, 256 k-points, 5 steps): 18 s on 4 vCPUs (AMD EPYC).", "r²SCAN single point with band energies (8 atoms, 288 k-points, bands at 169 k-points): 21 s on 4 vCPUs (AMD EPYC).", "r²SCAN single point with density of states (8 atoms, 243 k-points, 1,944-point k-mesh for the density of states): 16 s on 4 vCPUs (AMD EPYC).", "r²SCAN+SOC single point with density of states (8 atoms, 243 k-points, 1,944-point k-mesh for the density of states): 19 s on 16 vCPUs (AMD EPYC).", "Together these used 26 vCPU-minutes."]}}